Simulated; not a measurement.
{"formula": "Ba6Bi2AsN", "space_group": "P2_1/c", "property": "relaxed structure and formation energy", "method": {"name": "r²SCAN+rVV10", "program": "dft"}, "notes": ["A learned potential took the relaxation's first steps, and DFT finished it. No distortion of lower symmetry was looked for, except any that an order of spins or orbitals brings, so the crystal may be unstable against one.", "The values with spin–orbit coupling rest on a further run, with no atom moved. All the others leave it out.", "The hull is built from a list of measured and predicted phases of these elements, in the same method. Most of those were relaxed by a learned potential and then loosely by DFT, which in a few left the potential's cell as it was.", "Without spin–orbit coupling, which lowers free atoms of Tl, Pb, Bi and Po, the cohesive energy is too high.", "A label such as Ba1 counts that element's sites, in the structure's order.", "The formation energy is relative to bcc Ba, rhombohedral Bi, grey As and N₂ molecules.", "Our list of phases has no other structure of this formula, so none was compared."], "caution": "Some of these results are doubtful; see the notes after them.", "structure": {"cell": {"a": 8.05, "b": 8.342, "c": 14.088, "beta": 124.58}, "sites": [["Ba", "4e", 0.188, 0.024, 0.2671], ["Ba", "4e", 0.2586, 0.6859, 0.0412], ["Ba", "4e", 0.3601, 0.2175, 0.0433], ["Bi", "4e", 0.2657, 0.0538, 0.7505], ["As", "2a", 0, 0, 0], ["N", "2d", 0.5, 0, 0.5]], "relaxed_in": "r²SCAN+rVV10", "before_relaxation": {"source": "a calculated one from the Alexandria database", "space_group": "P2_1/c", "cell": {"a": 8.145, "b": 8.519, "c": 14.271, "beta": 124.6}, "sites": [["Ba", "4e", 0.182, 0.029, 0.2666], ["Ba", "4e", 0.2583, 0.6848, 0.0435], ["Ba", "4e", 0.3641, 0.2151, 0.0465], ["Bi", "4e", 0.2681, 0.059, 0.7503], ["As", "2a", 0, 0, 0], ["N", "2d", 0.5, 0, 0.5]]}}, "values": {"formation_energy_eV_per_atom": -1.1, "energy_above_hull_meV_per_atom": 80, "cohesive_energy_eV_per_atom": 3.73, "band_gap_eV": 0.85, "gap_is_direct": true, "least_direct_gap_eV": 0.85, "density_g_per_cm3": 5.67, "volume_Å3_per_atom": 38.94, "magnetic_order": "none", "formation_energy_with_spin_orbit_eV_per_atom": -1.093, "band_gap_with_spin_orbit_eV": 0.85, "least_direct_gap_with_spin_orbit_eV": 0.85, "dimensions_of_bonding": 3, "is_polar": false, "nearest_neighbours_Å": {"Ba–N": 2.79, "Ba–As": 3.17, "Ba–Bi": 3.54}, "neighbours": {"Ba1": "1 N at 2.79 Å, 1 As at 3.17 Å (N–Ba–As 154°) and 2 Bi at 3.58 and 3.61 Å [BaNAsBi₂, with angles of 88 to 154°]", "Ba2": "1 N at 2.79 Å, 1 As at 3.19 Å, 3 Bi (1 at 3.54, 1 at 3.90 and 1 at 4.03 Å) and 4 Ba at 3.91 to 3.99 Å", "Ba3": "1 N at 2.82 Å, 1 As at 3.17 Å (N–Ba–As 150°), 3 Bi (1 at 3.56, 1 at 3.91 and 1 at 3.99 Å) and 4 Ba (2 at 3.95, 1 at 3.98 and 1 at 3.99 Å)", "Bi": "8 Ba at 3.54 to 4.03 Å [1 more Ba at 4.59 Å]", "As": "6 Ba (4 at 3.17 and 2 at 3.19 Å) [AsBa₆ octahedron]", "N": "6 Ba (4 at 2.79 and 2 at 2.82 Å) [NBa₆ octahedron]"}, "lowest_mixture_of_other_formulas": [{"formula": "Ba3BiAs", "space_group": "Pnma", "share_of_atoms": 0.5, "formation_energy_eV_per_atom": -1.274, "structure_is_from": "our own calculations"}, {"formula": "Ba3BiN", "space_group": "P6_3/mmc", "share_of_atoms": 0.5, "formation_energy_eV_per_atom": -1.087, "structure_is_from": "the Materials Project"}], "energy_above_that_mixture_meV_per_atom": 80}, "notes_on_the_results": {"notes": ["No moments survive from a start with parallel spins.", "The band gap is direct, at Γ.", "Spin–orbit coupling changes the gap by at most a third, and on average narrows the direct gaps by under a third of the least one, so the bands are taken not to be inverted by it.", "Spin–orbit coupling narrows the gap in r²SCAN+rVV10 little, if at all. In our tests on such compounds of Pb, Bi or Po, that gap was typically 20 to 30% narrower than HSE06's, which may itself be too wide."], "on_the_method": {"known_error": "On compounds with a large volume per atom in our tests, it missed measured formation enthalpies by 0.06 eV per atom and volumes by 1.7% on average. Its competing phases and elements may have used any of our builds. Put on one zero, their energies agreed within 0.13 meV per atom in nine of ten, but about one magnetic run in fifty ended in another state."}}, "run_times": {"relaxation_and_ground_state": ["The learned potential PET-MAD, first guess at the structure, which DFT may not use (20 atoms): 15 s on 4 vCPUs (Intel Xeon).", "r²SCAN+rVV10 single point (20 atoms, 18 k-points, spin-polarised): 14 s on 16 vCPUs (AMD EPYC).", "r²SCAN+rVV10 single point (20 atoms, 18 k-points): 25 s on 4 vCPUs (AMD EPYC).", "r²SCAN+rVV10 relaxation, 2 runs (20 atoms): 21 s (60 k-points, 2 steps) and 28 s (24 k-points, 6 steps) on 16 vCPUs (AMD EPYC).", "r²SCAN+rVV10 single point with band energies, 2 runs (20 atoms, 36 k-points): 20 s (bands at 20 k-points) and 46 s (bands at 84 k-points) on 16 vCPUs (AMD EPYC).", "r²SCAN+rVV10+SOC single point with band energies, 2 runs (20 atoms, 18 k-points): 32 s (bands at 12 k-points) and 50 s (with a search for the band edges over many further k-points) on 16 vCPUs (AMD EPYC).", "Together these used 59 vCPU-minutes."]}}